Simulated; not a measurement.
{"formula": "LaZr2", "space_group": "Cmcm", "property": "electric field gradients and quadrupole couplings", "method": {"name": "r²SCAN", "program": "dft", "known_error": "In our tests on 74 crystals, 83 quadrupole couplings of various elements lay typically 10% from the measured ones, and within 25% four times in five, though small ones can be far off."}, "notes": ["The gradients are for atoms at rest. Vzz is the tensor's principal value of largest size. A coupling is the size of eQVzz/h, for the isotope's tabulated quadrupole moment Q (Stone, IAEA, INDC(NDS)-0833, 2021). A site's number counts its element's sites in the structure's order."], "caution": "Some of these results are doubtful; see the notes after them.", "structure": {"cell": {"a": 3.337, "b": 18.692, "c": 5.333}, "sites": [["La", "4c", 0, 0.0613, 0.25], ["Zr", "4c", 0, 0.3663, 0.25], ["Zr", "4c", 0, 0.7261, 0.25]], "relaxed_in": "r²SCAN", "starting_structure": "a calculated one from the Alexandria database"}, "values": {"sites": {"La": {"Vzz_1e21_V_per_m2": -16.5, "asymmetry": 0.05, "Vzz_axis": "along b", "isotope": "139La", "quadrupole_coupling_size_MHz": 82.1, "highest_NQR_line_MHz": 17.6}, "Zr1": {"Vzz_1e21_V_per_m2": 5.6, "asymmetry": 0.18, "isotope": "91Zr", "quadrupole_coupling_size_MHz": 23.8, "highest_NQR_line_MHz": 7.1}, "Zr2": {"Vzz_1e21_V_per_m2": 4.88, "asymmetry": 0.06, "isotope": "91Zr", "quadrupole_coupling_size_MHz": 20.8, "highest_NQR_line_MHz": 6.22}}}, "ground_state": {"method": "r²SCAN", "program": "dft", "energy_above_hull_meV_per_atom": 113, "magnetic_order": "none"}, "notes_on_the_results": {"notes": ["At Zr1 and Zr2, a coarser mesh of k-points may change the gradient by up to a quarter, or by 0.04 × 10²¹ V/m² where it is small."]}, "run_times": {"this_property": ["r²SCAN single point with electric field gradients (6 atoms, 2,496 k-points): 10 s on 16 vCPUs (AMD EPYC).", "r²SCAN single point with electric field gradients (6 atoms, 1,120 k-points): 21 s on 4 vCPUs (AMD EPYC).", "Together these used 4.1 vCPU-minutes."]}}